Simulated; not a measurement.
{"formula": "BaCuSb3", "space_group": "Cmcm", "property": "electric field gradients and quadrupole couplings", "method": {"name": "r²SCAN+rVV10", "program": "dft", "known_error": "In our tests on 74 crystals, 83 quadrupole couplings of various elements lay typically 10% from the measured ones, and within 25% four times in five, though small ones can be far off."}, "notes": ["The gradients are for atoms at rest. Vzz is the tensor's principal value of largest size. A coupling is the size of eQVzz/h, for the isotope's tabulated quadrupole moment Q (Stone, IAEA, INDC(NDS)-0833, 2021). A site's number counts its element's sites in the structure's order.", "Spin–orbit coupling is left out, which can move the gradients at and beside Sb. In our tests it moved some heavy elements' by next to nothing, and Bi's in Bi₂Se₃ by over half."], "caution": "Some of these results are doubtful; see the notes after them.", "structure": {"cell": {"a": 7.704, "b": 9.983, "c": 7.213}, "sites": [["Ba", "4c", 0, 0.2325, 0.25], ["Cu", "4c", 0, 0.6164, 0.25], ["Sb", "4c", 0, 0.8798, 0.25], ["Sb", "8e", 0.2894, 0, 0]], "relaxed_in": "r²SCAN+rVV10", "starting_structure": "a calculated one from the Alexandria database"}, "values": {"sites": {"Ba": {"Vzz_1e21_V_per_m2": -5.7, "asymmetry": 0.24, "isotope": "137Ba", "quadrupole_coupling_size_MHz": 32.5, "highest_NQR_line_MHz": 16.4}, "Cu": {"Vzz_1e21_V_per_m2": -1.54, "asymmetry": 0.25, "Vzz_axis": "along b (towards a neighbouring Sb)", "isotope": "63Cu", "quadrupole_coupling_size_MHz": 8.21, "highest_NQR_line_MHz": 4.15}, "Sb1": {"Vzz_1e21_V_per_m2": -34.3, "asymmetry": 0.67, "isotope": "121Sb", "quadrupole_coupling_size_MHz": 450, "highest_NQR_line_MHz": 126}, "Sb2": {"Vzz_1e21_V_per_m2": -27.8, "asymmetry": 0.22, "isotope": "121Sb", "quadrupole_coupling_size_MHz": 366, "highest_NQR_line_MHz": 109}}}, "ground_state": {"method": "r²SCAN+rVV10", "program": "dft", "energy_above_hull_meV_per_atom": 65, "magnetic_order": "none"}, "notes_on_the_results": {"notes": ["By Löwdin's projections, Cu's d orbitals hold 9.74 electrons, and dxy + dx²−y² − (dxz + dyz)/2 − dz² is −0.02, with z along the axis of Vzz. These counts move charge from anions to cations, so they compare only between sites with like neighbours, and to about 0.03 electron. A positive imbalance makes Vzz more positive, but uneven p orbitals, which aren't counted, often outweigh it.", "At Ba, Sb1 and Sb2, a coarser mesh of k-points may change the gradient by up to a quarter, or by 0.04 × 10²¹ V/m² where it is small.", "The remaining notes are on the crystal's structure and ground state.", "The crystal's relaxation began in space group P2_1/m with 10 atoms in the primitive cell, and ended within 0.03 Å of the higher symmetry of space group Cmcm."]}, "run_times": {"this_property": ["r²SCAN+rVV10 single point with electric field gradients, 2 runs (10 atoms): 33 s (700 k-points) and 52 s (1,404 k-points) on 16 vCPUs (AMD EPYC).", "r²SCAN+rVV10 single point (10 atoms, 320 k-points): 22 s on 16 vCPUs (AMD EPYC).", "Together these used 29 vCPU-minutes."]}}